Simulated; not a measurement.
{"formula": "Pd8Au2Ge", "space_group": "C2/m", "property": "orbital make-up of the electronic states", "method": {"name": "r²SCAN, with Löwdin's projections of the states", "program": "our DFT code", "known_error": "In our tests on 61 crystals, our DFT code and VASP agreed within 0.05 eV on a centre and 1 point on a share nine times in ten, but another choice of orbitals often changes a share by 10 to 60% of itself, and typically moves a centre by 0.1 eV, or by 0.3 for an early metal's d and 0.7 for a metal's p."}, "notes": ["Our DFT code projects the states on free atoms' orbitals, made orthogonal by Löwdin's method, and our own script averages over energy, so counts and shares are approximate.", "A shell's centre is the mean energy of the middle 80% of its filled states, over all its element's atoms, and its marks are the means around their 10% and 90% points. Its count includes its share of the bonds, so a formally empty shell has one too.", "Energies are from the Fermi level, and states are counted down to −12 eV, or −17 for Ge 4s and Ge 4p. A shell may have gaps between its marks, so its centre is a mean and needn't be a level. Weight in a distant band can pull a mark far out, and the centre too.", "Densities of states are of both spins, and are converged to about 5%, except beside narrow peaks and in dips. Those at the Fermi level are averaged over about 0.1 eV, so beside a steep edge they take in its tail.", "The rest of the states lies in shells that aren't named, such as most elements' outer s, or in no orbital, as between the atoms. Most metals' empty p shells aren't projected on, so their neighbours' counts and shares take in part of that weight.", "These states are calculated without spin–orbit coupling, which would split Au 5d."], "structure": {"cell": {"a": 14.199, "b": 4.22, "c": 5.734, "beta": 99.43}, "sites": [["Pd", "4i", 0.0875, 0, 0.4275], ["Pd", "4i", 0.1645, 0, 0.9041], ["Pd", "4i", 0.3512, 0, 0.8184], ["Pd", "4i", 0.465, 0, 0.2543], ["Au", "4i", 0.2789, 0, 0.3514], ["Ge", "2a", 0, 0, 0]], "relaxed_in": "r²SCAN", "starting_structure": "a calculated one from the Alexandria database"}, "values": {"filled_shells": {"Pd 4d": {"electrons_per_atom": 9.3, "centre_eV": -2.41, "lower_mark_eV": -4.7, "upper_mark_eV": -0.6}, "Au 5d": {"electrons_per_atom": 9.7, "centre_eV": -3.91, "lower_mark_eV": -5.4, "upper_mark_eV": -1.3}, "Ge 4s": {"electrons_per_atom": 1.4, "centre_eV": -9.28, "lower_mark_eV": -10.1, "upper_mark_eV": -2.5}, "Ge 4p": {"electrons_per_atom": 2.5, "centre_eV": -4.42, "lower_mark_eV": -5.7, "upper_mark_eV": -1.5}}, "states_at_the_fermi_level_per_eV_per_atom": 0.6, "mean_states_per_eV_per_atom_in_ranges_from_the_fermi_level": {"−1.5 to 0 eV": 1.65, "−0.3 to 0 eV": 1.02, "0 to 0.3 eV": 0.37, "0 to 1.5 eV": 0.33}, "shares_at_the_fermi_level_percent": {"Pd 4d": 83, "Au 5d": 5, "Ge 4p": 2, "Ge 4s": 1, "the rest": 9}, "states_at_the_fermi_level_per_eV_per_atom_of_its_element": {"Pd 4d": 0.69, "Au 5d": 0.17, "Ge 4s": 0.072, "Ge 4p": 0.16}}, "ground_state": {"method": "r²SCAN", "program": "our DFT code", "energy_above_hull_meV_per_atom": 25, "magnetic_order": "none"}, "notes_on_the_results": {"notes": ["Within 1.5 eV of the Fermi level the density of states, per eV and atom and averaged over about 0.1 eV, is highest (2.04) at −0.75 eV. Within 1.5 eV of the Fermi level it is lowest (0.30) at +1.40 eV."]}, "run_times": {"this_property": ["Our DFT code, r²SCAN single point with density of states (11 atoms, 567 k-points, 3,072-point k-mesh for the density of states): 86 s on 16 vCPUs (AMD EPYC)."]}}